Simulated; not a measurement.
{"formula": "MgZn7Ga12", "space_group": "R-3", "property": "electric field gradients and quadrupole couplings", "method": {"name": "r²SCAN", "program": "dft", "known_error": "In our tests on 74 crystals, 83 quadrupole couplings of various elements lay typically 10% from the measured ones, and within 25% four times in five, though small ones can be far off."}, "notes": ["The gradients are for atoms at rest. Vzz is the tensor's principal value of largest size. A coupling is the size of eQVzz/h, for the isotope's tabulated quadrupole moment Q (Stone, IAEA, INDC(NDS)-0833, 2021). A site's number counts its element's sites in the structure's order."], "caution": "Some of these results are doubtful; see the notes after them.", "values": {"sites": {"Mg": {"Vzz_1e21_V_per_m2": 1.06, "asymmetry": 0.0, "isotope": "25Mg", "quadrupole_coupling_size_MHz": 5.1, "highest_NQR_line_MHz": 1.53}, "Zn1": {"Vzz_1e21_V_per_m2": -1.18, "asymmetry": 0.0, "isotope": "67Zn", "quadrupole_coupling_size_MHz": 3.49, "highest_NQR_line_MHz": 1.05}, "Zn2": {"Vzz_1e21_V_per_m2": 3.01, "asymmetry": 0.67, "isotope": "67Zn", "quadrupole_coupling_size_MHz": 8.89, "highest_NQR_line_MHz": 2.48}, "Ga1": {"Vzz_1e21_V_per_m2": -3.91, "asymmetry": 0.65, "Vzz_axis": "at right angles to c (towards a neighbouring Zn)", "isotope": "69Ga", "quadrupole_coupling_size_MHz": 16.2, "highest_NQR_line_MHz": 8.64}, "Ga2": {"Vzz_1e21_V_per_m2": -2.31, "asymmetry": 0.67, "Vzz_axis": "at 15° to its shortest bond (to Zn)", "isotope": "69Ga", "quadrupole_coupling_size_MHz": 9.56, "highest_NQR_line_MHz": 5.13}}}, "structure": {"cell": {"a": 11.093, "c": 9.801}, "sites": [["Mg", "3a", 0, 0, 0], ["Zn", "3b", 0, 0, 0.5], ["Zn", "18f", 0.0051, 0.1383, 0.7276], ["Ga", "18f", 0.0552, 0.7948, 0.9195], ["Ga", "18f", 0.0448, 0.5038, 0.1527]], "relaxed_in": "r²SCAN", "starting_structure": "a calculated one from the Alexandria database"}, "ground_state": {"method": "r²SCAN", "program": "dft", "energy_above_hull_meV_per_atom": 109, "magnetic_order": "none"}, "notes_on_the_results": {"notes": ["At Ga2, a coarser mesh of k-points changes the gradient by 7%.", "By Löwdin's projections, Ga1's p orbital along the axis of Vzz holds 0.90 electrons, and the two across it 0.67 each on average; Ga2's p orbital along the axis of Vzz holds 0.89 electrons, and the two across it 0.71 each on average. These counts move charge from anions to cations, so they compare only between sites with like neighbours, and to about 0.03 electron. In our tests such counts followed large changes of a gradient, but not always those of about 10%.", "At Mg, Zn1 and Zn2, a coarser mesh of k-points may change the gradient by up to a quarter, or by 0.04 × 10²¹ V/m² where it is small."]}, "run_times": {"this_property": ["r²SCAN single point with electric field gradients, 2 runs (20 atoms): 9 s (275 k-points) and 25 s (540 k-points) on 16 vCPUs.", "r²SCAN single point (20 atoms, 7×7×7 k-mesh): 32 s on 16 vCPUs (Intel Xeon).", "Together these used 18 vCPU-minutes."]}}